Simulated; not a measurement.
{"formula": "La5NiRe3O16", "space_group": "P-1", "property": "Bader charges", "method": {"name": "r²SCAN+U (U = 2.4 eV on Ni), with Bader's analysis of the density", "program": "our DFT code", "known_error": "In our tests on over 100 crystals, our DFT code's and VASP's mean charges of an element differed by 0.01 e in the median, and by about 0.3 e at most, in perchlorates, where our DFT code's match a calculation with all the electrons."}, "notes": ["Sites are numbered by element in the order of the structure's list, and are given only where an element's atoms differ by 0.05 e or more.", "A Bader charge is not an oxidation state: in a salt it's usually smaller, and in an alloy it also counts how the atoms share the space.", "Our own script averages the atoms' charges, and gives any maximum of the density on a bond between two like atoms of a non-metal or metalloid to those atoms.", "The values leave out spin–orbit coupling.", "The remaining notes are on the crystal's structure and ground state.", "The magnetic orders were compared without spin–orbit coupling, which is strong on Re, and can change which is lowest.", "r²SCAN+U can choose the wrong magnetic order, or give one to a crystal that really has none."], "caution": "The crystal's structure or ground state is in some doubt; see the notes after the results.", "structure": {"cell": {"a": 5.635, "b": 5.637, "c": 10.166, "alpha": 93.51, "beta": 93.25, "gamma": 90.83}, "sites": [["La", "1a", 0, 0, 0], ["La", "2i", 0.033, 0.5051, 0.7032], ["La", "2i", 0.4868, 0.9745, 0.3038], ["Ni", "1h", 0.5, 0.5, 0.5], ["Re", "1b", 0, 0, 0.5], ["Re", "2i", 0.444, 0.4436, 0.1048], ["O", "2i", 0.0696, 0.0725, 0.6851], ["O", "2i", 0.1846, 0.286, 0.4663], ["O", "2i", 0.2251, 0.2208, 0.1752], ["O", "2i", 0.2285, 0.6953, 0.134], ["O", "2i", 0.3012, 0.8073, 0.4987], ["O", "2i", 0.2973, 0.7641, 0.8654], ["O", "2i", 0.3104, 0.3046, 0.9348], ["O", "2i", 0.4571, 0.4559, 0.6986]], "relaxed_in": "r²SCAN+U (U = 2.4 eV on Ni)", "starting_structure": "a measured one from the Crystallography Open Database"}, "values": {"mean_charges_e": {"La": 2.2, "Ni": 1.34, "Re": 2.44, "O": -1.23}, "charges_of_unlike_sites_e": {"La1": 2.27, "La2": 2.18, "La3": 2.18, "Re1": 2.49, "Re2": 2.42, "O1": -1.22, "O2": -1.26, "O3": -1.24, "O4": -1.19, "O5": -1.29, "O6": -1.2, "O7": -1.14, "O8": -1.29}, "mean_basin_volumes_Å3": {"La": 17.6, "Ni": 8.8, "Re": 9.8, "O": 12.2}}, "ground_state": {"method": "r²SCAN+U", "program": "our DFT code", "energy_above_hull_meV_per_atom": 16, "magnetic_order": "ferrimagnetic"}, "notes_on_the_results": {"notes": ["The remaining notes are on the crystal's structure and ground state.", "The crystal has moments on Re, which has no U, and in our tests on such compounds the gap in r²SCAN+U was typically a third of HSE06's."]}, "run_times": {"this_property": ["Our DFT code, r²SCAN+U single point with Bader charges (25 atoms, 128 k-points, spin-polarised): 1.8 min on 16 vCPUs (AMD EPYC)."]}}